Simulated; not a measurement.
{"formula": "Sr2PdAu3Al4", "space_group": "P-4m2", "property": "relaxed structure and formation energy", "method": {"name": "r²SCAN", "program": "our DFT code", "known_error": "On alloys and other crystals with few anions or none in our tests, it missed measured formation enthalpies by 0.05 eV per atom and volumes by 1.5% on average. Its competing phases and elements may have used any of our builds. Put on one zero, their energies agreed within 0.13 meV per atom in nine of ten, but about one magnetic run in fifty ended in another state."}, "notes": ["A learned potential took the relaxation's first steps, and DFT finished it. No distortion of lower symmetry was looked for, except any that an order of spins or orbitals brings, so the crystal may be unstable against one.", "The values with spin–orbit coupling rest on a further run, with no atom moved. All the others leave it out. In our tests on six compounds, our DFT code and VASP differed by 0.01 eV per atom on average in the coupling's effect on the formation energy.", "The hull is built from a list of measured and predicted phases of these elements, in the same method. Most of those were relaxed by a learned potential and then loosely by DFT, which in a few left the potential's cell as it was.", "In our tests the cohesive energies of 22 transition metals missed by 0.4 eV per atom on average, and a compound carries its elements' errors in proportion.", "The states at the Fermi level are averaged over about 0.1 eV.", "A label such as Au1 counts that element's sites, in the structure's order.", "Our list of phases has no other structure of this formula, so none was compared."], "structure": {"cell": {"a": 4.484, "c": 10.405}, "sites": [["Sr", "2g", 0, 0.5, 0.2461], ["Pd", "1a", 0, 0, 0], ["Au", "1b", 0.5, 0.5, 0], ["Au", "2g", 0, 0.5, 0.632], ["Al", "1c", 0.5, 0.5, 0.5], ["Al", "1d", 0, 0, 0.5], ["Al", "2g", 0, 0.5, 0.8826]], "relaxed_in": "r²SCAN", "before_relaxation": {"source": "a calculated one from the Alexandria database", "space_group": "P-4m2", "cell": {"a": 4.491, "c": 10.587}, "sites": [["Sr", "2g", 0, 0.5, 0.2475], ["Pd", "1a", 0, 0, 0], ["Au", "1b", 0.5, 0.5, 0], ["Au", "2g", 0, 0.5, 0.6336], ["Al", "1c", 0.5, 0.5, 0.5], ["Al", "1d", 0, 0, 0.5], ["Al", "2g", 0, 0.5, 0.8808]]}}, "values": {"formation_energy_eV_per_atom": -0.724, "energy_above_hull_meV_per_atom": 16, "cohesive_energy_eV_per_atom": 3.96, "band_gap_eV": 0.0, "states_at_fermi_level_per_eV_per_atom": 0.45, "unenhanced_sommerfeld_coefficient_mJ_per_K2_per_mol_of_atoms": 1.07, "density_g_per_cm3": 7.78, "volume_Å3_per_atom": 20.92, "magnetic_order": "none", "formation_energy_with_spin_orbit_eV_per_atom": -0.748, "band_gap_with_spin_orbit_eV": 0.0, "states_at_fermi_level_with_spin_orbit_per_eV_per_atom": 0.45, "dimensions_of_bonding": 3, "is_polar": false, "nearest_neighbours_Å": {"Au–Al": 2.55, "Pd–Al": 2.55, "Sr–Pd": 3.4}, "neighbours": {"Sr": "2 Pd at 3.40 Å, 6 Au (2 at 3.40 and 4 at 3.41 Å) and 8 Al (4 at 3.44 and 4 at 3.47 Å)", "Pd": "4 Al at 2.55 Å, 4 Au at 3.17 Å and 4 Sr at 3.40 Å", "Au1": "4 Al at 2.55 Å, 4 Pd at 3.17 Å and 4 Sr at 3.40 Å", "Au2": "5 Al (1 at 2.61 and 4 at 2.63 Å) and 4 Sr at 3.41 Å", "Al1 and Al2": "4 Au at 2.63 Å, 4 Al at 3.17 Å and 4 Sr at 3.47 Å [distorted cuboctahedron]", "Al3": "2 Pd at 2.55 Å, 3 Au (2 at 2.55 and 1 at 2.61 Å) and 4 Sr at 3.44 Å"}, "lowest_mixture_of_other_formulas": [{"formula": "SrAu2Al2", "space_group": "I4/mmm", "share_of_atoms": 0.5, "formation_energy_eV_per_atom": -0.701, "structure_is_from": "OQMD"}, {"formula": "SrAuAl", "space_group": "P2_13", "share_of_atoms": 0.3, "formation_energy_eV_per_atom": -0.682, "structure_is_from": "Alexandria"}, {"formula": "PdAl", "space_group": "P2_13", "share_of_atoms": 0.2, "formation_energy_eV_per_atom": -0.926, "structure_is_from": "the Materials Project"}], "energy_above_that_mixture_meV_per_atom": 16}, "notes_on_the_results": {"notes": ["The formation energy is relative to fcc Sr (ferromagnetic in r²SCAN, unlike the real metal; the moments lower that metal by about 8 meV per Sr atom), fcc Pd (ferromagnetic in r²SCAN, unlike the real metal; the moments lower that metal by about 10 meV per Pd atom), fcc Au and fcc Al.", "No lower state came from starting with parallel spins."]}, "run_times": {"relaxation_and_ground_state": ["The learned potential PET-MAD, first guess at the structure, which DFT may not use (10 atoms): 14 s on 4 vCPUs (Intel Xeon).", "Our DFT code, r²SCAN single point, 5 runs (10 atoms): from 11 s (144 k-points, light settings) to 25 s (432 k-points) on 4 vCPUs (AMD EPYC), summing to 93 s.", "Our DFT code, r²SCAN relaxation (10 atoms, 196 k-points, 5 steps): 11 s on 16 vCPUs (AMD EPYC).", "Our DFT code, r²SCAN single point with band energies (10 atoms, 216 k-points, bands at 121 k-points): 16 s on 16 vCPUs (AMD EPYC).", "Our DFT code, r²SCAN single point with density of states (10 atoms, 147 k-points, 1,176-point k-mesh for the density of states): 13 s on 16 vCPUs (AMD EPYC).", "Our DFT code, r²SCAN+SOC single point with density of states (10 atoms, 147 k-points, 1,176-point k-mesh for the density of states): 29 s on 16 vCPUs (AMD EPYC).", "Together these used 26 vCPU-minutes."]}}